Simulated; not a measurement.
{"formula": "NaLaTiO4", "space_group": "P4/nmm", "property": "lattice thermal conductivity", "of": {"temperature_K": 300}, "method": {"name": "the phonons' Boltzmann equation with three-phonon, four-phonon and isotope scattering, and wave-like tunnelling between branches, on forces from r²SCAN", "program": "The DFT code, phono3py 4.13 and FourPhonon 1.3, with our own scripts for the force constants", "known_error": "In our tests near 300 K, some in PBEsol, crystals that were too anharmonic for this method or had imaginary modes came out at 0.3 to 4 times the measured value."}, "notes": ["The crystal is taken as perfectly ordered, and any mixing of its elements on one kind of site, as in a solid solution, would usually lower the conductivity, and greatly if their masses differ widely.", "An element's sites are numbered in the order in which the structure lists them.", "Wavevectors q are in the reciprocal axes of the conventional cell.", "The remaining notes are on the crystal's structure and ground state.", "In a wide-gap oxide of Ti, V, Nb, Ta, Mo or W, the gap in r²SCAN is typically 0 to 15% below the measured edge of absorption, by our tests."], "caution": "Some of these results are doubtful; see the notes after them.", "structure": {"origin_choice": 2, "cell": {"a": 3.756, "c": 13.123}, "sites": [["Na", "2c", 0.25, 0.25, 0.0832], ["La", "2c", 0.25, 0.25, 0.3898], ["Ti", "2c", 0.25, 0.25, 0.777], ["O", "2c", 0.25, 0.25, 0.5709], ["O", "2c", 0.25, 0.25, 0.9094], ["O", "4f", 0.75, 0.25, 0.2593]], "relaxed_in": "r²SCAN", "starting_structure": "a calculated one from the Materials Project"}, "values": {"conductivity_W_per_m_K": null}, "ground_state": {"method": "r²SCAN", "program": "dft", "energy_above_hull_meV_per_atom": 2, "magnetic_order": "none"}, "notes_on_the_results": {"notes": ["The conductivity isn't settled, since the calculation gives its phonons a mean width of 9.6% of their frequencies, which is too wide for the method, whose limit is 8%. That width may be the method's error, since the crystal has stiff bonds, with phonons up to 921 cm⁻¹, and where such bonds swing, as in a molecular ion, this method can overstate four-phonon scattering. Without four-phonon scattering, whose calculated rates are unsure once they are so high, the mean width would be 4.6%. The fitted force constants give no imaginary phonon.", "The solution itself came to 2.89 W/(m K), as a mean over directions. That and the figures below may be far off, and count as no values. In our tests, crystals that were too anharmonic mostly came out at 0.4 to 0.9 times their measured conductivities, but CuI at 4 times. The force constants were fitted to the forces in 72 randomly displaced supercells, with Born charges found by perturbation theory with r²SCAN.", "By direction, the solution came to 3.50 W/(m K) in the plane of a and b, and 1.67 along c.", "The heat capacity is 2.54 MJ/(m³ K). In displacements as large as classical thermal motion's, the cubic forces are 14% of the harmonic ones. The strongest bonds set that figure, which says little of a loosely held atom. Over all the modes, most of which carry little heat, the phonons' widths are on average 9.6% of their frequencies, and would be 4.6% without four-phonon scattering. Four-phonon collisions make 19% of the scattering of those that carry the heat.", "Half of the heat is carried by phonons below 144 cm⁻¹, and nine tenths below 409, in a spectrum that reaches 921 and whose widest gap runs from 783 to 832. Half is carried by free paths of over 3.5 nm, in modes that hold 2.7% of the heat capacity. Half is carried by phonons that are faster than 3.2 km/s, and half by those that live longer than 0.80 ps. These medians follow whichever modes still carry the heat, so more scattering can raise them. Those figures are of the mean over directions. In the worst one, half of the heat is carried by modes that hold 0.23% of the heat capacity, and the carriers' velocities have a median component that way of 2.2 km/s, and their lifetimes a median of 7.0 ps. In the best, those are 1.7%, 2.8 km/s and 0.74 ps.", "By frequency, in steps of 50 cm⁻¹ from zero, the shares of the heat are 31, 16, 4, 5, 3, 7, 9, 13, 6 and 1%, with 5% above 500. By branch, counted from the lowest at each wavevector, the first 6 carry 15, 14, 14, 1, 1 and 1%, and the other 36 together 53%.", "These are the 8 modes with the largest shares of the heat on this mesh of 507 wavevectors, each with its number of equivalent wavevectors, its frequency, speed and lifetime, and their joint share: branch 3 at q = (1/13, 0, 0), ×4, 44 cm⁻¹, 6.1 km/s, 15 ps, 7.0%; branch 1 at q = (1/13, 0, 0), ×4, 24 cm⁻¹, 3.5 km/s, 24 ps, 3.7%; branch 2 at q = (1/13, 1/13, 0), ×4, 35 cm⁻¹, 3.4 km/s, 26 ps, 3.3%; branch 1 at q = (1/13, 0, 1/3), ×8, 29 cm⁻¹, 2.7 km/s, 15 ps, 3.0%; branch 2 at q = (1/13, 1/13, 1/3), ×8, 44 cm⁻¹, 3.1 km/s, 10 ps, 2.3%; branch 2 at q = (1/13, 0, 1/3), ×8, 36 cm⁻¹, 3.0 km/s, 7.9 ps, 1.9%; branch 3 at q = (0, 0, 1/3), ×2, 44 cm⁻¹, 4.4 km/s, 11 ps, 1.9%; branch 2 at q = (1/13, 0, 0), ×4, 26 cm⁻¹, 3.6 km/s, 9.8 ps, 1.6%. The modes nearest Γ also stand for the longer waves that the mesh misses, so their shares, and those of the lowest frequencies, depend on the mesh. The four-phonon rates are sampled at random, so the lifetime and share of a mode that is scattered mostly that way can be far off.", "It would be 28% higher without four-phonon scattering, the same with one isotope of each element, and the same by relaxation times, which treat every collision as resisting the flow. Tunnelling between modes gives 20% of it, or 0.59 W/(m K), which is left out of the shares of the heat above. Our own correction for the longest sound waves, which phono3py's mesh samples poorly, gives 8% of the conductivity. In grains of 100 nm, whose walls scatter every phonon, it is 2.54 W/(m K), or 88% as much. That includes 0.59 W/(m K) of tunnelling, which was calculated again with the walls' scattering added to the modes' widths. Of the heat in those grains, tunnelling aside, half is carried below 213 cm⁻¹ and nine tenths below 423, and the lowest three branches carry 35%. With tunnelling, the conductivity within such a grain is 3.09 W/(m K) along a, 3.09 along b and 1.46 along c. Tunnelling isn't calculated again for the mean values without four-phonon scattering and with one isotope of each element, but is held at 0.59 W/(m K).", "By the fitted force constants, the lowest optical mode at Γ is 68 cm⁻¹, moving the atoms mostly perpendicular to c, with 69% of its kinetic energy on La, 15% on O (12% on O3) and 14% on Ti; and the lowest mode of the waves that double the cell, at Z, is 32 cm⁻¹, moving the atoms mostly perpendicular to c, with 63% of its kinetic energy on La, 22% on O (12% on O3) and 14% on Ti. Under 40 cm⁻¹ the fit can be off by tens of cm⁻¹, and can hide a weak instability. A mode can be low because its atoms are heavy, so these shares needn't show which atom is held most loosely.", "At 300 K its phonons are strongly damped. Heat then also shifts their frequencies, which is left out, and can change the value by a third or more. The widths and the four-phonon share may be too high, and the conductivity too low, since the crystal has stiff bonds, with phonons up to 921 cm⁻¹, and where such bonds swing, as in a molecular ion, this method can overstate four-phonon scattering.", "A separate calculation of its harmonic spectrum, by frozen waves, found no imaginary mode at its own wavevectors."]}, "run_times": {"this_property": ["Drawing of randomly displaced supercells: 1 s on 4 vCPUs (Intel Xeon).", "r²SCAN single point, 42 runs: from 9 s (70 atoms, 4 k-points) to 17 s (70 atoms, 2×2×2 k-mesh) on 16 vCPUs (AMD EPYC), summing to 8.4 min.", "r²SCAN single point, 34 runs: from 16 s (42 atoms, 6 k-points) to 37 s (56 atoms, 6 k-points) on 4 vCPUs, summing to 14 min.", "r²SCAN DFPT permittivity and Born charges with their ground state (14 atoms, 50 k-points, further k-points of its own for the field's response): 11 s on 16 vCPUs (AMD EPYC).", "phono3py and FourPhonon, phonon Boltzmann transport with three-phonon scattering and randomly sampled four-phonon processes, after a fit of force constants to given forces (14 atoms, 507 three-phonon q-points): 2.8 min on 16 vCPUs (Intel Xeon).", "Together these used 3.9 vCPU-hours."]}}